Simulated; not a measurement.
{"formula": "K2CrCl5·H2O", "space_group": "Pnma", "property": "orbital make-up of the electronic states", "method": {"name": "r²SCAN+U (U = 1 eV on Cr), with Löwdin's projections of the states", "program": "our DFT code", "known_error": "In our tests on eleven compounds of Cr to Ni, VASP's U, which acts on other orbitals than our DFT code's, gave the d states 1 to 9 points more of the valence edge, in one made the lowest empty state another band's, and moved the d states' centre up by up to 0.4 eV and the anion's p down by up to 0.6 in the five where those were compared, while another choice of orbitals often changes a share by 10 to 60% of itself."}, "notes": ["Our DFT code projects the states on free atoms' orbitals, made orthogonal by Löwdin's method, and our own script averages over energy, so counts and shares are approximate.", "A shell's centre is the mean energy of the middle 80% of its filled states, over all its element's atoms, and its marks are the means around their 10% and 90% points. Its count includes its share of the bonds, so a formally empty shell has one too.", "What a shell has below the lowest energy that is counted, as in the 2s bands of N, O and F, is left out, so its count can be short.", "Energies are from the valence-band top, and states are counted down to −12 eV, or −17 for K 3p. A shell may have gaps between its marks, so its centre is a mean and needn't be a level. Weight in a distant band can pull a mark far out, and the centre too.", "The U lowers the filled states of the shell that it acts on and raises the empty ones, so these figures depend on its size.", "The shares of the highest filled and the lowest empty state are means over any states that are degenerate with them. Those within 0.3 eV can differ, since a flatter band nearby can outweigh that state.", "The rest of the states lies in shells that aren't named, such as most elements' outer s, or in no orbital, as between the atoms. Most metals' empty p shells aren't projected on, so their neighbours' counts and shares take in part of that weight.", "The remaining notes are on the crystal's structure and ground state.", "In our tests on five chlorides and bromides, the gap in r²SCAN with a U was up to 1.5 eV too narrow.", "r²SCAN+U can choose the wrong magnetic order, or give one to a crystal that really has none."], "structure": {"cell": {"a": 13.546, "b": 9.243, "c": 7.419}, "sites": [["K", "8d", 0.1522, 0.0016, 0.1254], ["Cr", "4c", 0.3948, 0.25, 0.1938], ["O", "4c", 0.0199, 0.25, 0.4519], ["H", "8d", 0.0371, 0.1647, 0.5235], ["Cl", "4c", 0.2521, 0.25, 0.3713], ["Cl", "4c", 0.2993, 0.25, 0.9267], ["Cl", "4c", 0.492, 0.25, 0.4599], ["Cl", "8d", 0.1001, 0.0047, 0.6937]], "relaxed_in": "r²SCAN+U (U = 1 eV on Cr)", "starting_structure": "a calculated one from the Materials Project"}, "values": {"filled_shells": {"K 3p": {"electrons_per_atom": 6.0, "centre_eV": -11.4, "lower_mark_eV": -11.5, "upper_mark_eV": -11.3}, "Cr 3d": {"electrons_per_atom": 4.2, "centre_eV": -1.65, "lower_mark_eV": -3.2, "upper_mark_eV": -0.1}, "O 2p": {"electrons_per_atom": 5.0, "centre_eV": -5.0, "lower_mark_eV": -8.1, "upper_mark_eV": -1.5}, "H 1s": {"electrons_per_atom": 0.4, "centre_eV": -7.52, "lower_mark_eV": -8.1, "upper_mark_eV": -3.8}, "Cl 3p": {"electrons_per_atom": 5.6, "centre_eV": -1.34, "lower_mark_eV": -2.7, "upper_mark_eV": -0.3}}, "shares_within_0.3_eV_of_the_valence_band_top_percent": {"Cl 3p": 66, "Cr 3d": 31, "O 2p": 1, "the rest": 2}, "shares_within_0.3_eV_of_the_conduction_band_bottom_percent": {"Cr 3d": 62, "Cl 3p": 29, "O 2p": 2, "H 1s": 1, "the rest": 7}, "shares_of_the_highest_filled_state_percent": {"Cl 3p": 51, "Cr 3d": 44, "O 2p": 3, "the rest": 2}, "shares_of_the_lowest_empty_state_percent": {"Cr 3d": 63, "Cl 3p": 28, "H 1s": 1, "O 2p": 1, "the rest": 7}}, "ground_state": {"method": "r²SCAN+U", "program": "our DFT code", "energy_above_hull_meV_per_atom": 0, "magnetic_order": "antiferromagnetic"}, "notes_on_the_results": {"notes": ["The highest energy at which K 3p holds most of the states is −11.26 eV, and the next band begins 3.15 eV above that."]}, "run_times": {"this_property": ["Our DFT code, r²SCAN+U single point with density of states (44 atoms, 36 k-points, 192-point k-mesh for the density of states, spin-polarised): 13 min on 16 vCPUs (AMD EPYC)."]}}